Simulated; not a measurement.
{"step": "CO2* → CO* + O*", "face": "Ru(10-11)", "about": "Part of a network of reactions for the thermal atomic layer deposition of Ru on itself. The slab was cut from the crystal at rev-vdW-DF2's lattice (a = 2.711, c = 4.276 Å), and is 6.5 Å thick, with its lowest 50% of atoms held. In rev-vdW-DF2 its surface energy is 10% above that of the lowest face that was tried, (0001). In rev-vdW-DF2's tests of this slab with Cl, CO and an adatom, a finer k-mesh than the energies' moved an energy of adsorption by up to 0.02 eV (1.0%), a wider cell (where the site was the same) by 0.008 eV (0.4%), and more held layers by 0.09 eV (4.8%), where the percentages are of those energies' mean size.", "method": "Plane-wave PAW DFT in our DFT code. rev-vdW-DF2 made the structures and vibrations, from starts that learned potentials proposed, and r²SCAN+rVV10, optB88-vdW and RPBE are single points on those structures. optB88-vdW is close kin to rev-vdW-DF2, so their agreement shows little, and RPBE has no dispersion, so it binds large fragments too weakly. A star marks what is adsorbed. Each fragment is alone in its cell on a clean face, where a film that grows is crowded and rough. Energies are electronic, with no zero-point energy unless they say so. The slab is Ru56, with its lowest 28 atoms held, in a cell of 0.93 nm² by 22.5 Å, with a dipole correction. Its k-mesh is 2×2 shifted for structures and 3×3 for energies, which are extrapolated from a Gaussian smearing of 0.2 eV. Each energy had a search for lower electronic states. rev-vdW-DF2's also tested for a magnet, and the other methods have spin only where it found one. Wavenumbers are with the slab held still, so by the reduced mass the stretch of a bond to one of its atoms is too low, by up to about half where that atom is much the lighter. Reactants and products are each at their lowest found, and apart, from runs that aren't among those timed here. Free molecules and solids were relaxed in rev-vdW-DF2 too, in cells and meshes of their own, and each method has one cutoff for them and the slab. Atoms count as bonded within 1.22 times the sum of their covalent radii plus 0.1 Å, and hollows of different stacking aren't told apart.", "search": "The learned potential PET-MAD began 18 scans and 40 guesses with the bonds half made, and refined the lowest, which it also tried at 24 other places. Another learned potential climbed from 32 copies of the lowest tops. DFT tried 3 of the lowest paths, and a lower one may exist. Moves between sites and conformers are taken to be faster than the step. One calculator jumped between all these structures, which is the likely cause of any warning on its trajectory's energy.", "known_errors": ["Against 15 barriers of small molecules on Ru, Rh, Ir and NiAl, derived from measurements (three are those of functionals that match molecular beams, one of them RPBE), the mean absolute error was 0.41 eV (46% of the mean size) in rev-vdW-DF2, 0.50 (55%) in r²SCAN+rVV10, 0.35 (39%) in optB88-vdW and 0.16 (18%) in RPBE. On average rev-vdW-DF2 put the 7 from the gas 0.56 eV (77%) too low, the 5 splittings on the surface 0.29 eV (31%) too low and the 3 recombinations 0.28 eV (22%) too high. In rev-vdW-DF2, 29 differences between them of over 0.2 eV (0.87 on average) were 58% off, and 86% had the right sign. So rev-vdW-DF2 missed our pass mark (0.2 eV and 25%, with differences under 50% off and 85% right in sign). RPBE met it. Trends between faces are barely tested. No measured case had a halogen, a precursor or a large ligand, or was on Mo or a silicide.", "A random 162 steps were searched again on PET-MAD alone, about three times as hard and from another seed. In rev-vdW-DF2 its top was over 0.1 eV lower (about 14% of a typical barrier) in 24, and that much higher in 11. Only 10 of the lower ones were converged saddles that lead to the products, and those were at most 0.5 eV lower.", "As a test of the program alone, VASP made r²SCAN+rVV10 single points on the same structures for 1099 steps of smaller fragments without spin. Its barriers differed from our DFT code's by a mean 0.004 eV (0.6% of their mean size), and by at most 0.03."], "outcome": "The top is a saddle that was converged on DFT's forces, with a negative curvature along its mode. DFT relaxations from its two sides gave the structures before and after it. Those could stop at 0.05 eV/Å, so either may be a shelf and no true minimum.", "top_above_the_reactants_eV": {"rev-vdW-DF2": 0.24, "r²SCAN+rVV10": 0.35, "optB88-vdW": 0.19, "RPBE": 0.11, "range": "0.24 eV, 108% of their mean size (0.16 eV without RPBE)"}, "top_above_the_free_molecule_eV": {"rev-vdW-DF2": -0.62, "r²SCAN+rVV10": -0.79, "optB88-vdW": -0.6, "RPBE": 0.26, "range": "1.05 eV, 185% of their mean size (0.19 eV without RPBE)", "signs": "differ, but only by RPBE's"}, "reaction_energy_eV": {"rev-vdW-DF2": -1.28, "r²SCAN+rVV10": -1.24, "optB88-vdW": -1.27, "RPBE": -1.4, "range": "0.16 eV, 12% of their mean size (0.04 eV without RPBE)", "signs": "agree"}, "rates": {"about": "By transition-state theory, at kT/h over the highest in free energy of the top and the two sides, with no tunnelling, diffusion or count of equivalent paths. Where two fragments meet, a constant is per site, and is to be multiplied by both coverages. The adsorbate's atoms vibrate harmonically on a rigid slab, with imaginary modes and those under 50 cm⁻¹ raised to that, which understates the entropy of what is loosely bound.", "°C": [200, 300, 400], "forward": {"rev-vdW-DF2_zero_point_change_to_the_top_eV": -0.04, "rev-vdW-DF2_prefactor_over_the_top_at_300_°C_per_s": "2.9e+13", "log10_rate_constant_per_s": {"rev-vdW-DF2": [11.3, 11.7, 12.1], "r²SCAN+rVV10": [10.1, 10.8, 11.2], "optB88-vdW": [11.8, 12.1, 12.4], "RPBE": [12.7, 12.9, 13.0], "range": [2.6, 2.1, 1.8], "range_without_RPBE": [1.7, 1.3, 1.2]}}, "backward": {"rev-vdW-DF2_zero_point_change_to_the_top_eV": 0.0, "rev-vdW-DF2_prefactor_over_the_top_at_300_°C_per_s": "7.6e+12", "log10_rate_constant_per_s": {"rev-vdW-DF2": [-3.3, -0.5, 1.5], "r²SCAN+rVV10": [-4.0, -1.0, 1.0], "optB88-vdW": [-2.7, 0.1, 2.0], "RPBE": [-3.2, -0.4, 1.6], "range": [1.3, 1.1, 1.0], "range_without_RPBE": [1.3, 1.1, 1.0]}}, "from_the_gas": {"about": "Of an ideal gas that is trapped at every collision, and then either leaves or takes this step, on 15 sites a nm².", "collisions_per_site_and_s_at_10_Pa": [12000.0, 11000.0, 10000.0], "log10_chance_per_collision": {"rev-vdW-DF2": [0.0, 0.0, 0.0], "r²SCAN+rVV10": [0.0, 0.0, 0.0], "optB88-vdW": [0.0, 0.0, 0.0], "RPBE": [-5.4, -4.9, -4.6], "range": [5.4, 4.9, 4.6], "range_without_RPBE": [0.0, 0.0, 0.0]}}}, "in_rev-vdW-DF2": {"apart": {"CO2*": "O to 1 Ru; C to 2 Ru; O to 2 Ru", "CO*": "C to 4 Ru", "O*": "O to 3 Ru"}, "along_the_path": {"before": {"eV_against_the_top_on_the_structures_mesh": -0.24, "parting_C2–O3_Å": 1.36, "bonded": "O to 1 Ru; C to 2 Ru; O to 2 Ru"}, "top": {"eV_against_the_top_on_the_structures_mesh": 0.0, "parting_C2–O3_Å": 1.68, "bonded": "C to 2 Ru; O to 2 Ru"}, "after": {"eV_against_the_top_on_the_structures_mesh": -1.46, "parting_C2–O3_Å": 4.1, "bonded": "C to 3 Ru; O to 3 Ru"}}, "at_the_top": {"bonds_to_the_slab_Å": {"C2–Ru(s)": [2.06, 2.46], "O3–Ru(s)": [2.0, 2.0]}, "own_bonds_Å": {"O1–C2": 1.19, "C2–O3": 1.68}, "bader_charge_e": -0.94, "bader_charges_e": {"O1": -1.09, "C2": 0.96, "O3": -0.82}, "work_function_eV": {"clean": 5.2, "with_it": 5.69}, "d_band_centre_of_the_bonded_atoms_when_clean_eV": -1.38, "largest_move_of_a_slab_atom_Å": 0.11, "wavenumbers_cm-1": "421i 72 168 268 278 360 379 624 1732", "structure_Å": "O1 0.00 0.00 2.55; C2 -0.43 0.23 1.47; O3 -2.09 -0.03 1.38; Ru(s) 0.07 1.28 -0.23; Ru(s) 0.10 -1.43 -0.27; Ru(s) -2.59 1.39 0.07; Ru(s) -2.57 -1.47 0.07"}}, "notes": ["In RPBE the reactant lies above the free molecule at this structure, so that method's rates here mean little.", "No barrier was sought between the gas and its adsorbed state."], "run_times": ["a search for a fragment's poses with the learned potential PET-MAD (59 atoms): 301 s on 16 vCPUs (Intel Xeon).", "a search for a step's saddles with the learned potential PET-MAD (59 atoms): 627 s on 16 vCPUs (AMD EPYC).", "rev-vdW-DF2 search for a saddle and its ends in our DFT code, with the learned potential PET-MAD choosing the steps (59 atoms): 536 s on 16 vCPUs (AMD EPYC).", "rev-vdW-DF2 relaxation of a slab in our DFT code (56 atoms): 27 s on 16 vCPUs (AMD EPYC).", "rev-vdW-DF2 single point on a slab in our DFT code, with a search for lower electronic states, 3 runs (56 to 59 atoms): 19 to 258 s each on 16 vCPUs (AMD EPYC).", "r²SCAN+rVV10 single point on a slab in our DFT code, with a search for lower electronic states, 2 runs (56 to 59 atoms): 134 to 178 s each on 16 vCPUs (AMD EPYC, Intel Xeon).", "optB88-vdW single point on a slab in our DFT code, with a search for lower electronic states, 2 runs (56 to 59 atoms): 38 to 45 s each on 16 vCPUs (AMD EPYC).", "RPBE single point on a slab in our DFT code, with a search for lower electronic states, 2 runs (56 to 59 atoms): 31 to 65 s each on 16 vCPUs (AMD EPYC, Intel Xeon).", "searches for saddles and their ends with a learned potential, and not DFT (59 atoms): 11 s on one shared H100.", "rev-vdW-DF2 force constants of an adsorbate by finite differences in our DFT code (59 atoms): 616 s on 16 vCPUs (Intel Xeon)."]}